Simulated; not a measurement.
{"formula": "MnSc2Se4", "space_group": "C2/m", "property": "altermagnetism and spin splitting", "method": {"name": "r²SCAN", "program": "dft", "known_error": "Its classing of a given order agreed with a second analysis for all 137 antiferromagnets in our tests, so it is as sure as the calculated order and structure."}, "notes": ["The remaining notes are on the crystal's structure and ground state.", "r²SCAN can choose the wrong magnetic order, or give one to a crystal that really has none."], "caution": "The crystal's structure or ground state is in some doubt; see the notes after the results.", "values": {"is_altermagnet": false, "largest_spin_moment_within_a_sphere_μB": 4.37}, "measured": ["Measured on Sc2MnSe4 (Fd-3m): ordered moment 3.57 μB (for Mn, 1.25 K, neutron powder diffraction)."], "structure": {"cell": {"a": 14.194, "b": 3.839, "c": 6.692, "beta": 117.64}, "sites": [["Mn", "2a", 0, 0, 0], ["Sc", "4i", 0.2634, 0, 0.2758], ["Se", "4i", 0.1221, 0, 0.4443], ["Se", "4i", 0.3684, 0, 0.0244]], "relaxed_in": "r²SCAN", "starting_structure": "a calculated one from the Alexandria database"}, "ground_state": {"method": "r²SCAN", "program": "dft", "energy_above_hull_meV_per_atom": 15, "magnetic_order": "antiferromagnetic"}, "notes_on_the_results": {"notes": ["In the calculated order, spins are parallel out to 6.69 Å, and opposed in all of the Mn–Mn pairs at 7.35 Å and in all at 7.40 Å. The real crystal's pattern can be another.", "It isn't an altermagnet, since a translation takes one spin's atoms to the other's, which makes the two spins' bands the same at every k-point. None of the orders that were searched is one.", "The remaining notes are on the crystal's structure and ground state.", "The crystal lies 15 meV per atom above another structure of this formula, one from the Materials Project in space group Fd-3m.", "Without a U, the gap in r²SCAN of a compound with moments on an open d shell can be several times too narrow."]}}